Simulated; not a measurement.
{"formula": "Tb2ReB6", "space_group": "Pbam", "property": "optical response and colour of a metal", "method": {"name": "r²SCAN", "program": "our DFT code", "known_error": "In our tests on 21 metals, its reflectance near 633 nm missed the measured one by 4 percentage points in the median, but by 19 to 28 in copper, TiN and AuAl₂, and in an earlier test by 38 in VN."}, "notes": ["The spectrum is that of independent particles, without local fields or spin–orbit coupling. The free electrons' damping isn't calculated, but taken as 0.1 eV. The transitions between bands are smeared by 0.1 eV, and their lifetimes, which would smooth peaks and dips, are left out.", "A reflectance is a flat surface's at normal incidence, and the colour is that of its mirror reflection in daylight. They and ε are means over polarisations. The film is free-standing and has that mean ε, and the sunlight is AM1.5G. The sphere is far smaller than the wavelength, and a value for a range is a mean over photon energy.", "The 4f electrons of Tb are held in the core, so every transition from or to them is missing.", "The lowest plasmon is taken as the first energy at which ε₁ rises through zero with an ε₂ under 2, or under 5 if that zero is sharp. The strongest peak of energy loss can lie far higher. Over 8 eV ε₁ often grazes zero, so the plasmon can be many eV wide, and another zero could have counted. Its energy hasn't been tested against measurement.", "The remaining notes are on the crystal's structure and ground state.", "Tb is calculated as trivalent, with its 4f electrons held in the core, so their moment and levels are left out. Its PAW file is pslibrary's, regenerated with an added f projector that was set by agreement with VASP.", "The ground state's values with spin–orbit coupling are our DFT code's without it, plus the changes that VASP finds in r²SCAN, since our DFT code can't add it with our PAW files that hold 4f electrons in the core."], "structure": {"cell": {"a": 9.19, "b": 11.574, "c": 3.696}, "sites": [["Tb", "4g", 0.0577, 0.1306, 0], ["Tb", "4g", 0.1762, 0.4141, 0], ["Re", "4g", 0.138, 0.6791, 0], ["B", "4h", 0.0171, 0.2884, 0.5], ["B", "4h", 0.0533, 0.5675, 0.5], ["B", "4h", 0.1002, 0.9719, 0.5], ["B", "4h", 0.1306, 0.8137, 0.5], ["B", "4h", 0.2094, 0.2346, 0.5], ["B", "4h", 0.248, 0.5821, 0.5]], "relaxed_in": "r²SCAN", "starting_structure": "a calculated one from the Materials Project"}, "values": {"unscreened_plasma_energy_of_free_electrons_eV": 2.32, "least_unscreened_plasma_energy_over_polarisations_eV": 1.3, "polarisation_of_plasmon_and_onset": "along c", "lowest_plasmon_eV": 19.02, "interband_onset_eV": null, "reflectance_percent": {"450 nm": 41, "550 nm": 42, "633 nm": 40, "650 nm": 41}, "permittivity_at_633_nm": {"ε1": 10, "ε2": 12}, "interband_ε2": {"0.5 eV": 21, "0.75 eV": 24, "1 eV": 20, "1.25 eV": 16, "1.5 eV": 12, "2 eV": 12, "3 eV": 14, "5 eV": 10}, "colour_CIELAB": {"L*": 71, "a*": -1, "b*": 0, "C*": 1}, "sunlight_absorbed_by_an_opaque_piece_percent": 56, "daylight_through_a_10_nm_film_percent": 31, "width_of_hyperbolic_range_eV": 0.0, "absorption_of_a_small_sphere_in_water_um2_per_um3": {"400 to 700 nm": 10, "700 to 1350 nm": 5.7}, "mean_interband_ε2_from_800_to_2500_nm": 18}, "ground_state": {"method": "r²SCAN", "program": "our DFT code", "energy_above_hull_meV_per_atom": 0, "magnetic_order_without_4f_moments": "none"}, "notes_on_the_results": {"notes": ["The free electrons' plasma energy is 2.32 eV (2.0 along a, 1.3 along b and 3.3 along c). The plasmon is given for light polarised along c, where the crystal conducts best. That polarisation's ε₁ first rises through zero at 0.67 eV, but with an ε₂ of 16 that is too damped to count as a plasmon. The lowest zero that is sharp, or has little loss, is the plasmon at 19.02 eV.", "For light polarised along c, the ε₂ of the transitions between bands is already over 1 at 0.3 eV, the lowest energy that is looked at, so no onset is given. A clear window, in which it stays under 1 just above the plasmon, is looked for only where the plasmon lies under 5 eV.", "At 633 nm, depending on the polarisation, it reflects 42% along a, 43% along b and 36% along c, a contrast of 6 points by the unrounded values.", "The absorption of a small sphere of it in water has no strong, clear peak between 0.5 and 5 eV, but rises to 35 μm² per μm³ by 5 eV. The sphere's plasmon needs ε₁ near −3.5 and a small ε₂.", "From 7.31 eV to 8 eV, the highest that is looked at, ε₁ is negative for one polarisation and positive for another, and that is the widest of several such stretches. But to count as hyperbolic it has to be larger in size than ε₂ in both, and no such range is 0.05 eV wide. Within that stretch it comes nearest at 7.72 eV, where ε is 1.8 + 9.1i along a, 1.5 + 8.2i along b and −1.1 + 8.4i along c."]}, "run_times": {"this_property": ["Our DFT code, r²SCAN single point with independent-particle optics (36 atoms, 162 k-points, 301 bands, k·p interpolation between the k-points): 1.9 min on 16 vCPUs (AMD EPYC)."]}}